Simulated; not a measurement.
{"step": "AlH(CH3)2* → Al(CH3)2* + H*", "covered_by": "Br*, 10 in the cell, or 7.3 a nm²", "face": "γ-TiAl(110)", "about": "Part of a network of reactions for the thermal atomic layer deposition of TiAl on itself. The slab was cut from the crystal at rev-vdW-DF2's lattice (a = 2.808, c = 4.064 Å), and is 8.4 Å thick, with its lowest 57% of atoms held and Al outermost. Its indices are those of the usual four-atom cell, whose a is √2 times that one. In rev-vdW-DF2 it had the lowest surface energy, by only 1 to 3%, of 8 endings of 5 low-index faces that aren't polar, each in its smallest cell, at chemical potentials midway between those of the film's equilibria with its two neighbouring solids. In rev-vdW-DF2's tests of this slab with Cl, CO and an adatom, a finer k-mesh than the energies' moved an energy of adsorption by up to 0.02 eV (1.3%), a wider cell (where the site was the same) by 0.02 eV (1.4%), and more held layers by 0.09 eV (6.0%), where the percentages are of those energies' mean size. The film is taken to be this form of the crystal, though it may grow in another, or be amorphous. The clean slab has no moment in rev-vdW-DF2, but r²SCAN+rVV10 has a magnetic state that is 5 meV an atom lower, which isn't used.", "method": "Plane-wave PAW DFT in our DFT code. rev-vdW-DF2 made the structures and vibrations, from starts that learned potentials proposed, and r²SCAN+rVV10, optB88-vdW and RPBE are single points on those structures. optB88-vdW is close kin to rev-vdW-DF2, so their agreement shows little. RPBE has no dispersion, so it binds large fragments too weakly, to the slab and to each other. A star marks what is adsorbed. Energies are electronic, with no zero-point energy unless they say so. PET-MAD ran with D3 dispersion. The slab is Al48Ti36, with its lowest 48 atoms held, in a cell of 1.37 nm² by 27.5 Å, with a dipole correction. Its k-mesh is 2×2 shifted for structures and 3×3 for energies, which are extrapolated from a Gaussian smearing of 0.2 eV. Each energy had a search for lower electronic states. rev-vdW-DF2's also tested for a magnet, and the other methods have spin only where it found one. In a bond or a structure the slab's atoms are marked (s) and the layer's (l), and z is from the slab's highest atom under the layer alone. Atoms count as bonded within 1.22 times the sum of their covalent radii plus 0.1 Å, and hollows of different stacking aren't told apart. Wavenumbers are with the slab held still, so by the reduced mass the stretch of a bond to one of its atoms is too low, by up to about half where that atom is much the lighter. The layer is held still too, so the stretch of a heavy atom's bond to one of its light atoms can be several times too low. The layer's copies are spectators, and whatever the equation names is added to them. Every structure has that same count, which stay whole on the slab but are arranged anew, and its energy is taken against the layer alone, as its own search arranged it, which needn't be the lowest way. What is added can squeeze the spectators into the rest of a small cell, which can cost more than on a wide face at this coverage. Only a metal atom that is added, bare or in a complex, may bond to spectators, and not if one of its ligands is their like. Any other bond to one counts as another species, and so as another step. Whether such a layer would form, or last at a process's temperature, isn't tested here. Each reactant and product is at its lowest found, in a cell of its own with the whole layer. But AlH(CH3)2* was sought by landing the free molecule, so a lower form may lie behind a barrier. A path may pass through such a form, and the values still count from the given one.", "the_layer_alone_in_rev-vdW-DF2": {"copies_by_their_bonds": {"Br to 2 Al": 4, "Br to 1 Al": 3, "Br to 1 Al and 2 Ti": 2, "Br to 1 Al and 1 Ti": 1}, "it_rebuilds_the_face": "It moves atoms of the slab by up to about 1.3 Å."}, "search": "The learned potential PET-MAD began 18 scans and 40 guesses with the bonds half made, tried tops in 64 further arrangements of the spectators, and refined the lowest. DFT tried 3 of its lowest paths, and a lower one may exist. Moves between sites, of the spectators too, are taken to be faster than the step.", "known_errors": ["Against 15 barriers of small molecules on Ru, Rh, Ir and NiAl, derived from measurements (three are those of functionals that match molecular beams, one of them RPBE), the mean absolute error was 0.41 eV (46% of the mean size) in rev-vdW-DF2, 0.50 (55%) in r²SCAN+rVV10, 0.35 (39%) in optB88-vdW and 0.16 (18%) in RPBE. On average rev-vdW-DF2 put the 7 from the gas 0.56 eV (77%) too low, the 5 splittings on the surface 0.29 eV (31%) too low and the 3 recombinations 0.28 eV (22%) too high. In rev-vdW-DF2, 29 differences between them of over 0.2 eV (0.87 on average) were 58% off, and 86% had the right sign. So rev-vdW-DF2 missed our pass mark (0.2 eV and 25%, with differences under 50% off and 85% right in sign). RPBE met it. Trends between faces are barely tested. No measured case had a halogen, a precursor or a large ligand, or was on Mo or a silicide.", "In all 26 whole reactions that were checked against tabulated enthalpies (of metal halides, carbonyls and RuO₄), all four methods put the way from the gaseous precursor to the film too far uphill, by a mean 1.6 to 1.9 eV a molecule (47% to 57% of the mean size). Their spread doesn't show this error, and how it's shared among the steps is unknown.", "That check is of clean faces. Among spectators only two values were checked, water's binding among O on Ru and CO's barrier to burning among O on Rh (with 0.44 of a layer, against the measured 0.5), and the mean absolute error was 0.18 eV (20% of the mean size) in rev-vdW-DF2, 0.33 (37%) in r²SCAN+rVV10, 0.18 (21%) in optB88-vdW and 0.27 (30%) in RPBE. These are too few for a pass.", "A lower arrangement may exist. A fragment that is no step's reactant has seldom had such a start.", "Of 161 random states and tops on covered faces, a search twice as long from another seed found one lower by over 0.1 eV for 29 (18%), by 1.12 eV at most, and only a higher one for 25. It found one for 1 of the 2 that had none.", "In 14 random cases with no spin in the narrower cells, VASP's r²SCAN+rVV10 gave the saddles' heights over their two ends within 0.008 eV of this program's on average (1.0% of their mean size), and 0.04 eV at worst."], "outcome": "The top is a saddle that was converged on DFT's forces, with a negative curvature along its mode. DFT relaxations from its two sides gave the structures before and after it. Those could stop at 0.05 eV/Å, so either may be a shelf and no true minimum.", "top_above_the_reactants_eV": {"covered": {"r²SCAN+rVV10": 0.99, "optB88-vdW": 1.16, "RPBE": 1.21}, "clean": {"rev-vdW-DF2": 0.04, "r²SCAN+rVV10": 0.02, "optB88-vdW": 0.04, "RPBE": 0.04}}, "top_above_the_free_molecule_eV": {"covered": {"r²SCAN+rVV10": -0.75, "optB88-vdW": -0.51, "RPBE": 0.66, "signs": "differ, but only by RPBE's"}, "clean": {"rev-vdW-DF2": -1.55, "r²SCAN+rVV10": -1.79, "optB88-vdW": -1.45, "RPBE": -0.81}}, "top_above_the_products_eV": {"covered": {"r²SCAN+rVV10": 1.88, "optB88-vdW": 1.94, "RPBE": 2.34}}, "reaction_energy_eV": {"covered": {"rev-vdW-DF2": -0.83, "r²SCAN+rVV10": -0.89, "optB88-vdW": -0.77, "RPBE": -1.13, "range": "0.36 eV, 40% of their mean size (0.12 eV without RPBE)", "signs": "agree"}}, "rise_of_the_top_from_the_clean_face_eV": {"r²SCAN+rVV10": 1.04, "RPBE": 1.47, "signs": "agree"}, "rates": {"about": "By transition-state theory, at kT/h over the highest in free energy of the top and the two sides, with no tunnelling, diffusion or count of equivalent paths. Where two fragments meet, a constant is per site, and is to be multiplied by both coverages. The adsorbate's atoms vibrate harmonically on a rigid slab, with imaginary modes and those under 50 cm⁻¹ raised to that, which understates the entropy of what is loosely bound. They leave out the layer's own vibrations and the entropy of its arrangements.", "°C": [200, 300, 400], "forward": {"rev-vdW-DF2_zero_point_change_to_the_top_eV": -0.08, "rev-vdW-DF2_prefactor_over_the_top_at_300_°C_per_s": "1.4e+12", "log10_rate_constant_per_s": {"rev-vdW-DF2": [2.8, 4.5, 5.6], "r²SCAN+rVV10": [2.4, 4.1, 5.4], "optB88-vdW": [0.5, 2.6, 4.0], "RPBE": [0.0, 2.2, 3.7], "range": [2.8, 2.3, 1.9], "range_without_RPBE": [2.3, 1.9, 1.6]}}, "backward": {"rev-vdW-DF2_zero_point_change_to_the_top_eV": -0.09, "rev-vdW-DF2_prefactor_over_the_top_at_300_°C_per_s": "1.0e+12", "log10_rate_constant_per_s": {"rev-vdW-DF2": [-6.0, -2.8, -0.6], "r²SCAN+rVV10": [-7.1, -3.7, -1.3], "optB88-vdW": [-7.7, -4.2, -1.8], "RPBE": [-11.9, -7.7, -4.7], "range": [5.9, 4.9, 4.1], "range_without_RPBE": [1.7, 1.4, 1.2]}}, "from_the_gas": {"about": "Of an ideal gas that is trapped at every collision, and then either leaves or takes this step, on 15 sites a nm². It assumes a free way to where the path begins, which may be a ready hole in the layer, so the real chance may be orders of magnitude lower.", "collisions_per_site_and_s_at_10_Pa": [11000.0, 9600.0, 8900.0], "log10_chance_per_collision_if_the_way_in_is_free": {"rev-vdW-DF2": [-0.1, -0.5, -1.1], "r²SCAN+rVV10": [0.0, -0.1, -0.4], "optB88-vdW": [-0.6, -1.4, -1.9], "RPBE": [-12.9, -11.6, -10.6], "range": [12.9, 11.5, 10.2], "range_without_RPBE": [0.6, 1.3, 1.5]}}}, "in_rev-vdW-DF2": {"apart": {"AlH(CH3)2*": "H to 1 Al; Al to a spectator's Br", "Al(CH3)2*": "it lies clear of the slab; Al to a spectator's Br (×2)", "H*": "H to 1 Al and 2 Ti"}, "along_the_path": {"before": {"eV_against_the_top_on_the_structures_mesh": 0.0, "parting_Al1–H10_Å": 1.98, "bonded": "H to 1 Ti; Al to a spectator's Br (×2)"}, "top": {"eV_against_the_top_on_the_structures_mesh": 0.0, "parting_Al1–H10_Å": 2.06, "bonded": "H to 1 Ti; Al to a spectator's Br (×2)"}, "after": {"eV_against_the_top_on_the_structures_mesh": -0.69, "parting_Al1–H10_Å": 3.81, "bonded": "H to 2 Al and 1 Ti; Al to a spectator's Br (×2)"}}, "at_the_top": {"bonds_to_the_slab_Å": {"H10–Ti(s)": [1.98]}, "own_bonds_Å": {"Al1–C2": 1.97, "Al1–C6": 1.98}, "bader_charge_e": 0.05, "bader_charges_e": {"Al1": 2.19, "C2": -0.7, "C6": -0.72}, "work_function_eV": {"the_layer_alone": 5.24, "with_it": 4.93}, "wavenumbers_cm-1": "74 92 124 139 163 170 186 191 210 349 506 539 549 654 660 679 705 959 1170 1181 1376 1393 1394 1407 2896 2924 2960 3006 3008 3040", "to_the_nearest_spectators_Å": ["Al1–Br(l) 2.61", "Al1–Br(l) 2.67", "H7–Br(l) 2.74"]}}, "notes": ["AlH(CH3)2* is bound differently on the clean face (Al to 2 Al and 2 Ti; C to 1 Al; H to 1 Al and 1 Ti), so the two faces' values are of unlike states.", "The two faces' tops are bound in unlike ways, so their difference includes a change of path."], "doubts": ["The barrier to getting through the layer from the gas has no estimate here, and may be what limits this step.", "Some of these results are doubtful; see the notes after them."], "notes_on_the_results": {"doubts": ["AlH(CH3)2*, with the layer, moves an atom of the slab by about 1.68 Å, so it doesn't simply lie on the face as that was cut.", "Al(CH3)2*, with the layer, moves an atom of the slab by about 1.31 Å, so it doesn't simply lie on the face as that was cut.", "H*, with the layer, moves an atom of the slab by about 1.25 Å, so it doesn't simply lie on the face as that was cut.", "In rev-vdW-DF2 1 of 5 starts of H* didn't stay as they were. The lowest of those moved an atom of the surface by 1.9 Å, 0.00 eV below the given state, which may be short-lived.", "On a rigid slab the saddle has no imaginary mode, so its lowest one is left out of the rates.", "The top, with the layer, moves an atom of the slab by about 1.3 Å, so it doesn't simply lie on the face as that was cut."]}, "run_times": ["a search for a fragment's layers with the learned potential PET-MAD (104 atoms): 5,865 s on 16 vCPUs (AMD EPYC).", "anneals by molecular dynamics, and relaxations with a learned potential, and not DFT (94 atoms): 144 s on one shared H100.", "relaxations with a learned potential, and not DFT (94 atoms): 2 s on one shared H100.", "rev-vdW-DF2 relaxation of a slab in our DFT code, 5 runs (94 atoms): 99 to 195 s each on 16 vCPUs (AMD EPYC, Intel Xeon).", "rev-vdW-DF2 single point on a slab in our DFT code, with a search for lower electronic states, 4 runs (94 to 104 atoms): 22 to 839 s each on 16 vCPUs (AMD EPYC, Intel Xeon).", "a search for a fragment's poses with the learned potential PET-MAD (94 atoms): 965 s on 16 vCPUs (AMD EPYC).", "a search for a step's saddles with the learned potential PET-MAD, 2 runs (94 to 104 atoms): 1,310 to 3,919 s each on 16 vCPUs (AMD EPYC, Intel Xeon).", "a search for a fragment's poses among spectators with the learned potential PET-MAD (104 atoms): 2,382 s on 16 vCPUs (Intel Xeon).", "rev-vdW-DF2 search for a saddle and its ends in our DFT code, with the learned potential PET-MAD choosing the steps (104 atoms): 2,218 s on 16 vCPUs (Intel Xeon).", "r²SCAN+rVV10 single point on a slab in our DFT code, with a search for lower electronic states, 2 runs (94 to 104 atoms): 263 to 411 s each on 16 vCPUs (Intel Xeon).", "optB88-vdW single point on a slab in our DFT code, with a search for lower electronic states, 2 runs (94 to 104 atoms): 56 to 65 s each on 16 vCPUs (AMD EPYC).", "RPBE single point on a slab in our DFT code, with a search for lower electronic states, 2 runs (94 to 104 atoms): 42 to 71 s each on 16 vCPUs (AMD EPYC, Intel Xeon).", "rev-vdW-DF2 force constants of an adsorbate by finite differences in our DFT code, 2 runs (104 atoms): 453 to 1,266 s each on 16 vCPUs (AMD EPYC, Intel Xeon)."]}